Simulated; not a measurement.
{"formula": "CaAl2Te4", "space_group": "Cccm", "property": "refractive index and optical absorption", "method": {"name": "r²SCAN+rVV10 by independent particles, moved to HSE06's gap, without excitons, local fields, phonons or spin–orbit coupling", "program": "dft", "known_error": "In our tests on 54 crystals with direct gaps over 1.2 eV, it missed the refractive index measured below the gap by 3% on average, while Abbe numbers were about a quarter too high, and absorption near the edge was often only half the measured."}, "notes": ["If p, d or f levels of Te form a band edge, spin–orbit coupling mixes them, which can brighten a weak or forbidden transition, though not one that parity forbids, and can shrink the spread between polarisations.", "The onsets share the error of HSE06's gap. In our tests on 150 semiconductors to which it gave 1 to 4 eV, HSE06 missed the measured gap by 0.3 eV on average, and was up to about 1 eV too narrow in ionic ones.", "Coordinates of k are in the reciprocal axes of the conventional cell.", "The remaining notes are on the crystal's structure and ground state.", "The gap in r²SCAN+rVV10 is typically 20 to 30% too narrow, by our tests.", "With spin–orbit coupling a gap in r²SCAN+rVV10 is usually too narrow, so it needn't be nearer the real one than the gap without."], "caution": "Some of these results are doubtful; see the notes after them.", "values": {"refractive_index_at_long_wavelengths": 2.69, "electronic_permittivity": 7.25, "refractive_index_at_589_nm": 2.94, "refractive_index_at_589_nm_by_polarisation": {"along a": 3.11, "along b": 2.85, "along c": 2.85}, "birefringence_at_long_wavelengths": 0.203, "birefringence_at_589_nm": 0.263, "abbe_number": null, "onset_of_direct_absorption_at_1_per_μm_eV": 3.06, "onset_above_band_gap_eV": 0.98, "onset_of_direct_absorption_at_10_per_μm_eV": 3.36, "direct_absorption_at_589_nm_per_μm": 0, "efficiency_of_an_ideal_solar_cell_0.5_μm_thick_by_direct_absorption_percent": 3.0}, "structure": {"cell": {"a": 6.725, "b": 11.442, "c": 11.448}, "sites": [["Ca", "4a", 0, 0, 0.25], ["Al", "8l", 0.0013, 0.2594, 0], ["Te", "8k", 0.25, 0.25, 0.1769], ["Te", "8l", 0.2346, 0.9262, 0]], "relaxed_in": "r²SCAN+rVV10", "starting_structure": "a calculated one from the Alexandria database"}, "ground_state": {"method": "r²SCAN+rVV10", "program": "dft", "energy_above_hull_meV_per_atom": 8, "magnetic_order": "none"}, "notes_on_the_results": {"notes": ["Every transition is moved up by 0.34 eV, which makes the least direct gap 2.27 eV, as in HSE06. The band gap in HSE06 is 2.08 eV, and without phonons nothing is absorbed between the two.", "The transition across r²SCAN+rVV10's least direct gap, at the zone-boundary point k = (0, 1, 0), is forbidden or nearly so: its Kane energy 2|p|²/m is under 0.01 eV. The first transition at that point whose mean Kane energy is 1 eV or more lies 1.30 eV higher.", "Direct absorption that is under 1 per μm, but can still matter in a thick piece, begins at the least direct gap of 2.27 eV.", "Some polarisation reaches 1 per μm at 3.00 eV, and at 3.14 eV all of them do, a spread of 0.14 eV. By axis, it is first reached at 3.14 eV along a, 3.07 eV along b and 3.00 eV along c.", "Up to 9 eV, the mean ε₂, smoothed by 0.1 eV, has a peak of 18 at 4.8 eV.", "The mean index rises by 0.2259 from 656 to 486 nm, for an Abbe number of 8.6, which doesn't count, since the crystal absorbs at or near those wavelengths.", "Sunlight (AM1.5G) offers 12.9 mA/cm² above the band gap of 2.08 eV, of which a film 500 nm thick on a mirror, with no reflection at its front, absorbs 1.9 by direct transitions. With only the radiative loss of a perfect absorber with that gap, a film's efficiency would be 3.0%.", "Spin–orbit coupling, which is left out, narrows the least direct gap by 0.08 eV, and may move the onsets by as much."]}, "run_times": {"this_property": ["HSE06 single point with band energies (14 atoms, 24 k-points, bands at 3 k-points): 20 s on 16 vCPUs (AMD EPYC).", "r²SCAN+rVV10 single point with independent-particle optics (14 atoms, 48 k-points, 24-point k-mesh for the optics, 167 bands, k·p interpolation between the k-points): 1.9 min on 4 vCPUs (AMD EPYC).", "r²SCAN+rVV10 single point with independent-particle optics (14 atoms, 48 k-points, 1 k-point for the optics, 38 empty bands): 40 s on 4 vCPUs (AMD EPYC).", "Together these used 16 vCPU-minutes."]}}